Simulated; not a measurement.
{"formula": "Bi2Si3O9", "space_group": "P6_3/m", "property": "orbital make-up of the electronic states", "method": {"name": "r²SCAN, with Löwdin's projections of the states", "program": "our DFT code", "known_error": "In our tests on 61 crystals, our DFT code and VASP agreed within 0.05 eV on a centre and 1 point on a share nine times in ten, but another choice of orbitals often changes a share by 10 to 60% of itself, and typically moves a centre by 0.1 eV, or by 0.3 for an early metal's d and 0.7 for a metal's p."}, "notes": ["Our DFT code projects the states on free atoms' orbitals, made orthogonal by Löwdin's method, and our own script averages over energy, so counts and shares are approximate.", "A shell's centre is the mean energy of the middle 80% of its filled states, over all its element's atoms, and its marks are the means around their 10% and 90% points. Its count includes its share of the bonds, so a formally empty shell has one too.", "What a shell has below the lowest energy that is counted, as in the 2s bands of N, O and F, is left out, so its count can be short.", "Energies are from the valence-band top, and states are counted down to −12 eV, or −17 for Bi 6s. A shell may have gaps between its marks, so its centre is a mean and needn't be a level. Weight in a distant band can pull a mark far out, and the centre too.", "The shares of the highest filled and the lowest empty state are means over any states that are degenerate with them. Those within 0.3 eV can differ, since a flatter band nearby can outweigh that state.", "The rest of the states lies in shells that aren't named, such as most elements' outer s, or in no orbital, as between the atoms.", "These states are calculated without spin–orbit coupling, which would split Bi 6p.", "The remaining notes are on the crystal's structure and ground state.", "With spin–orbit coupling a gap in r²SCAN is usually too narrow, so it needn't be nearer the real one than the gap without."], "structure": {"cell": {"a": 6.844, "c": 9.509}, "sites": [["Bi", "4f", "1/3", "2/3", 0.0253], ["Si", "6h", 0.2793, 0.0653, 0.25], ["O", "6h", 0.0565, 0.8102, 0.25], ["O", "12i", 0.0787, 0.6632, 0.6086]], "relaxed_in": "r²SCAN", "starting_structure": "a calculated one from the Materials Project"}, "values": {"filled_shells": {"Bi 6s": {"electrons_per_atom": 1.7, "centre_eV": -7.76, "lower_mark_eV": -10.0, "upper_mark_eV": -1.1}, "Bi 6p": {"electrons_per_atom": 1.3, "centre_eV": -3.78, "lower_mark_eV": -5.6, "upper_mark_eV": -1.3}, "Si 3p": {"electrons_per_atom": 0.9, "centre_eV": -4.73, "lower_mark_eV": -7.3, "upper_mark_eV": -2.3}, "O 2p": {"electrons_per_atom": 5.1, "centre_eV": -2.98, "lower_mark_eV": -6.7, "upper_mark_eV": -1.0}}, "shares_within_0.3_eV_of_the_valence_band_top_percent": {"O 2p": 79, "Bi 6s": 13, "Bi 6p": 6, "the rest": 2}, "shares_within_0.3_eV_of_the_conduction_band_bottom_percent": {"Bi 6p": 54, "O 2p": 13, "Bi 6s": 6, "Si 3p": 6, "the rest": 21}, "shares_of_the_highest_filled_state_percent": {"O 2p": 79, "Bi 6s": 15, "Bi 6p": 5, "the rest": 1}, "shares_of_the_lowest_empty_state_percent": {"Bi 6p": 52, "O 2p": 13, "Bi 6s": 8, "Si 3p": 5, "the rest": 22}}, "ground_state": {"method": "r²SCAN", "program": "our DFT code", "energy_above_hull_meV_per_atom": 3, "magnetic_order": "none"}, "notes_on_the_results": {"notes": ["The remaining notes are on the crystal's structure and ground state.", "Without spin–orbit coupling, a wide gap in r²SCAN of an oxide of Bi is typically within about 10% of the measured edge of absorption."]}, "run_times": {"this_property": ["Our DFT code, r²SCAN single point with density of states (28 atoms, 75 k-points, 600-point k-mesh for the density of states): 18 s on 16 vCPUs (AMD EPYC)."]}}